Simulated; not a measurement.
{"material": "Sn(100) on NbO(110) (niobium monoxide structure)", "family": "metal films on metallic oxides", "design": {"metal": "Sn(100)", "substrate": "NbO(110)"}, "interface": "Sn(100) on NbO(110) (niobium monoxide structure)", "metal_structure": "β-tin", "model": "A clean film on a clean face, at 0 K. It is strained to a common cell with at least six of its atoms to a layer, and never to a smaller one or a multiple of that, even where the two lattices match, so it usually meets the face at many different sites. The work of adhesion is the work to part them, or twice the metal's surface energy if that is less. The contact angle follows from it by the Young–Dupré equation.", "method": "r²SCAN+rVV10 with PAW at 450 eV, in the DFT code. The learned potential PET-MAD searched for the face's reconstruction and the film's placing, and DFT relaxed the lowest that it found, with the ceramic's lower half held and the film's outer layers rigid. There is no dipole correction. Each material's crystal and surface energy, and an insulator's band edges, were calculated once beforehand, and aren't among this design's timed runs.", "check_against_measurements": {"summary": "No measurement of wetting was found for these crystals, so the values are unchecked. On insulating oxides and halides, the same method's changes were 0.73 J/m² off, against 0.84 for predicting none.", "properties": {}}, "caution": "Some of these results are doubtful; see the notes after them.", "work_of_adhesion_J_per_m2": 1.19, "work_to_part_J_per_m2": 2.3, "work_to_part_before_sides_relax_J_per_m2": 2.59, "work_to_part_by_PET_MAD_J_per_m2": 1.79, "contact_angle_degrees": 0, "metal_surface_energy_J_per_m2": 0.59, "ceramic_surface_energy_mean_of_both_faces_J_per_m2": 2.82, "first_layer_above_highest_ceramic_atom_angstrom": 2.02, "first_layer_to_nearest_ceramic_atom": {"Sn–Nb": {"least_angstrom": 2.89, "mean_angstrom": 2.9}, "Sn–O": {"least_angstrom": 2.69, "mean_angstrom": 2.87}}, "in_the_top_angstrom_of_a_cell_of_the_bare_face": "1 Nb and 1 O", "area_angstrom2": 75.1, "film_principal_strains": [0.0144, 0.0004], "angle_as_laid_between_film_shortest_in_plane_bond_and_face_shortest_repeat_degrees": 75.1, "k_mesh": [4, 2, 1], "crystals": ["NbO is indexed in Pm-3m, with a = 4.208 Å, as DFT relaxed it. It started from the Crystallography Open Database's entry 1010410, which PET-MAD relaxed first."], "structure_relaxed_by_PET_MAD": {"cell_angstrom": [[-5.952, 0.0, 0.0], [0.0, -12.625, 0.0], [0.0, 0.0, 29.33]], "elements": ["Nb", "Nb", "Nb", "Nb", "Nb", "Nb", "O", "O", "O", "O", "O", "O", "Nb", "Nb", "Nb", "O", "O", "O", "Nb", "Nb", "Nb", "Nb", "Nb", "Nb", "O", "O", "O", "O", "O", "O", "Nb", "Nb", "Nb", "O", "O", "O", "Nb", "Nb", "Nb", "Nb", "Nb", "Nb", "O", "O", "O", "O", "O", "O", "Nb", "Nb", "Nb", "O", "O", "O", "Sn", "Sn", "Sn", "Sn", "Sn", "Sn", "Sn", "Sn", "Sn", "Sn", "Sn", "Sn", "Sn", "Sn", "Sn", "Sn", "Sn", "Sn", "Sn", "Sn", "Sn", "Sn", "Sn", "Sn", "Sn", "Sn", "Sn", "Sn", "Sn", "Sn", "Sn", "Sn"], "positions_angstrom": [[-4.476, -6.314, 5.609], [-4.476, -2.105, 5.609], [-4.476, -10.522, 5.609], [-1.476, -6.312, 5.612], [-1.476, -2.103, 5.612], [-1.476, -10.52, 5.612], [-1.502, -8.418, 5.503], [-1.502, -4.209, 5.503], [-1.502, -0.0, 5.503], [-4.45, -8.418, 5.5], [-4.45, -4.209, 5.5], [-4.45, -0.001, 5.5], [-2.976, -8.418, 6.93], [-2.976, -4.21, 6.93], [-2.976, -0.001, 6.93], [-5.951, -6.314, 7.029], [-5.951, -2.105, 7.029], [-5.951, -10.522, 7.029], [-1.488, -6.313, 8.488], [-1.488, -2.104, 8.488], [-1.488, -10.521, 8.488], [-4.464, -6.313, 8.488], [-4.464, -2.104, 8.488], [-4.464, -10.521, 8.488], [-4.464, -8.417, 8.488], [-4.464, -4.208, 8.488], [-4.464, 0.0, 8.488], [-1.488, -8.417, 8.488], [-1.488, -4.208, 8.488], [-1.488, 0.0, 8.488], [0.001, -8.422, 9.991], [0.001, -4.191, 9.996], [-0.001, -0.028, 9.989], [-2.968, -6.32, 9.979], [-2.976, -2.102, 9.973], [-2.98, -10.522, 9.948], [-4.432, -6.324, 11.563], [-4.415, -2.08, 11.578], [-4.429, -10.528, 11.53], [-1.552, -6.334, 11.609], [-1.513, -2.104, 11.567], [-1.52, -10.501, 11.512], [-1.496, -8.416, 11.49], [-1.467, -4.222, 11.472], [-1.471, -12.618, 11.477], [-4.485, -8.428, 11.498], [-4.489, -4.198, 11.486], [-4.463, -12.621, 11.482], [-3.0, -8.541, 13.014], [-2.978, -4.228, 12.914], [-2.95, 0.128, 12.969], [0.017, -6.276, 12.735], [-0.009, -2.132, 12.74], [-0.009, -10.552, 12.678], [-7.14, -13.057, 15.152], [-7.326, -16.171, 15.14], [-7.786, -19.224, 14.791], [-7.325, -22.612, 14.926], [-4.259, -14.181, 14.863], [-4.61, -17.22, 15.207], [-4.828, -20.348, 15.091], [-4.393, -23.417, 14.868], [-4.384, -11.574, 17.897], [-4.399, -14.728, 17.912], [-4.506, -17.944, 18.016], [-4.509, -21.086, 17.945], [-7.376, -12.343, 17.968], [-7.41, -15.515, 17.999], [-7.518, -18.712, 17.876], [-7.492, -21.851, 17.925], [-7.435, -13.168, 20.897], [-7.435, -16.324, 20.897], [-7.435, -19.481, 20.897], [-7.435, -22.637, 20.897], [-4.459, -13.957, 20.897], [-4.459, -17.114, 20.897], [-4.459, -20.27, 20.897], [-4.459, -23.426, 20.897], [-4.459, -11.59, 23.83], [-4.459, -14.746, 23.83], [-4.459, -17.903, 23.83], [-4.459, -21.059, 23.83], [-7.435, -12.379, 23.83], [-7.435, -15.535, 23.83], [-7.435, -18.692, 23.83], [-7.435, -21.848, 23.83]]}, "structure_relaxed_by_DFT": {"cell_angstrom": [[-5.952, 0.0, 0.0], [0.0, -12.625, 0.0], [0.0, 0.0, 29.33]], "elements": ["Nb", "Nb", "Nb", "Nb", "Nb", "Nb", "O", "O", "O", "O", "O", "O", "Nb", "Nb", "Nb", "O", "O", "O", "Nb", "Nb", "Nb", "Nb", "Nb", "Nb", "O", "O", "O", "O", "O", "O", "Nb", "Nb", "Nb", "O", "O", "O", "Nb", "Nb", "Nb", "Nb", "Nb", "Nb", "O", "O", "O", "O", "O", "O", "Nb", "Nb", "Nb", "O", "O", "O", "Sn", "Sn", "Sn", "Sn", "Sn", "Sn", "Sn", "Sn", "Sn", "Sn", "Sn", "Sn", "Sn", "Sn", "Sn", "Sn", "Sn", "Sn", "Sn", "Sn", "Sn", "Sn", "Sn", "Sn", "Sn", "Sn", "Sn", "Sn", "Sn", "Sn", "Sn", "Sn"], "positions_angstrom": [[-4.476, -6.314, 5.609], [-4.476, -2.105, 5.609], [-4.476, -10.522, 5.609], [-1.476, -6.312, 5.612], [-1.476, -2.103, 5.612], [-1.476, -10.52, 5.612], [-1.502, -8.418, 5.503], [-1.502, -4.209, 5.503], [-1.502, -0.0, 5.503], [-4.45, -8.418, 5.5], [-4.45, -4.209, 5.5], [-4.45, -0.001, 5.5], [-2.976, -8.418, 6.93], [-2.976, -4.21, 6.93], [-2.976, -0.001, 6.93], [-5.951, -6.314, 7.029], [-5.951, -2.105, 7.029], [-5.951, -10.522, 7.029], [-1.488, -6.313, 8.488], [-1.488, -2.104, 8.488], [-1.488, -10.521, 8.488], [-4.464, -6.313, 8.488], [-4.464, -2.104, 8.488], [-4.464, -10.521, 8.488], [-4.464, -8.417, 8.488], [-4.464, -4.208, 8.488], [-4.464, 0.0, 8.488], [-1.488, -8.417, 8.488], [-1.488, -4.208, 8.488], [-1.488, 0.0, 8.488], [-0.0, -8.406, 9.967], [0.001, -4.215, 9.978], [-0.001, -0.003, 9.96], [-2.964, -6.314, 9.973], [-2.986, -2.099, 9.967], [-2.979, -10.519, 9.941], [-4.438, -6.314, 11.537], [-4.427, -2.086, 11.577], [-4.451, -10.537, 11.505], [-1.524, -6.318, 11.59], [-1.508, -2.098, 11.525], [-1.495, -10.501, 11.487], [-1.484, -8.407, 11.454], [-1.472, -4.209, 11.47], [-1.465, -12.616, 11.454], [-4.48, -8.421, 11.456], [-4.481, -4.202, 11.47], [-4.475, -12.626, 11.446], [-2.991, -8.555, 12.9], [-2.979, -4.183, 12.906], [-2.954, 0.121, 12.878], [0.032, -6.328, 12.764], [-0.028, -2.088, 12.751], [-0.006, -10.506, 12.719], [-7.001, -12.913, 15.064], [-7.176, -15.97, 15.045], [-8.024, -19.064, 14.662], [-7.342, -22.48, 14.942], [-3.964, -14.511, 14.698], [-4.75, -17.539, 15.074], [-4.863, -20.586, 15.084], [-4.397, -23.593, 14.859], [-4.336, -11.649, 17.842], [-4.35, -14.782, 17.734], [-4.515, -17.95, 17.934], [-4.479, -21.141, 17.916], [-7.318, -12.352, 17.894], [-7.355, -15.544, 17.919], [-7.521, -18.71, 17.709], [-7.465, -21.832, 17.885], [-7.411, -13.189, 20.812], [-7.411, -16.345, 20.812], [-7.411, -19.502, 20.812], [-7.411, -22.658, 20.812], [-4.436, -13.978, 20.812], [-4.436, -17.134, 20.812], [-4.436, -20.291, 20.812], [-4.436, -23.447, 20.812], [-4.436, -11.611, 23.746], [-4.436, -14.767, 23.746], [-4.436, -17.924, 23.746], [-4.436, -21.08, 23.746], [-7.412, -12.4, 23.746], [-7.412, -15.556, 23.746], [-7.412, -18.713, 23.746], [-7.412, -21.869, 23.746]]}, "work_of_adhesion_is_capped": "The calculated work to part is larger than the metal's own work of cohesion, so the work of adhesion is the latter. The work to part is the interface's, and a margin of under about 0.1 J/m² doesn't settle which would break first.", "notes_on_the_results": {"known_limit": "There is no Hubbard U, and no spin unless the metal is a magnet, so the oxide's metal ions at the cut face may be poorly described. ", "warnings": ["The first layer's atoms have moved sideways against one another by 0.5 Å in rms, so that layer has turned or rearranged under the rest of the film, and the results are for that structure. In PET-MAD this placing takes 1.79 J/m² to part, against a median of 1.78 for all 16.", "Relaxed from where they part, the two sides would give 2.36 J/m². The work to part is less, since a side lies lower when it's relaxed as it was first made."]}, "run_times": ["search of a film's placings with PET-MAD (86 atoms): 76 s on 16 vCPUs (AMD EPYC).", "r²SCAN+rVV10 relaxation of a slab, 5 runs (32 to 86 atoms): 28 to 412 s each on 16 vCPUs (AMD EPYC, Intel Xeon)."]}